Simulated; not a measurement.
{"formula": "SrCaTi2N4", "space_group": "P4mm", "property": "spin–orbit splittings at the band edges", "method": {"name": "r²SCAN with spin–orbit coupling", "program": "dft", "known_error": "In our tests on 11 semiconductors with no atom heavier than tellurium, r²SCAN's split-off energies were typically 5% under the measured ones (in Carrier and Wei, arXiv:cond-mat/0403409), while its gaps are usually too narrow, and its spin splittings have had only one test against measurement (Sakano et al., arXiv:1205.3005)."}, "notes": ["The bands, and so the gap, were made self-consistent with spin–orbit coupling, with no atom moved.", "The remaining notes are on the crystal's structure and ground state.", "The gap in r²SCAN is typically 20 to 30% too narrow, by our tests."], "values": {"r²SCAN_gap_without_the_coupling_eV": 1.17, "r²SCAN_gap_with_the_coupling_eV": 1.15, "valence_top_at": "Γ", "conduction_bottom_at": "Γ", "valence_spin_splitting_meV": 0, "valence_spin_splitting_coefficient_α_eV_Å": "under 0.05", "conduction_spin_splitting_meV": 0, "conduction_spin_splitting_coefficient_α_eV_Å": "under 0.05"}, "structure": {"cell": {"a": 3.834, "c": 7.605}, "sites": [["Sr", "1a", 0, 0, 0], ["Ca", "1b", 0.5, 0.5, 0.3117], ["Ti", "1a", 0, 0, 0.5708], ["Ti", "1b", 0.5, 0.5, 0.7496], ["N", "1a", 0, 0, 0.3311], ["N", "1b", 0.5, 0.5, 0.9914], ["N", "2c", 0.5, 0, 0.6618]], "relaxed_in": "r²SCAN", "starting_structure": "a calculated one from the Open Quantum Materials Database"}, "ground_state": {"method": "r²SCAN", "program": "dft", "energy_above_hull_meV_per_atom": 10, "magnetic_order": "none"}, "notes_on_the_results": {"notes": ["Without the coupling, neither edge is a threefold level that lies clear of the other bands, so no split-off energy is given.", "Spins at the valence edge: the band's two branches lie within 1 meV of each other. Near Γ they have no splitting that is linear in k, or one with a coefficient under 0.05 eV Å.", "Spins at the conduction edge: the band's two branches lie within 1 meV of each other. Near Γ they have no splitting that is linear in k, or one with a coefficient under 0.05 eV Å."]}, "run_times": {"this_property": ["r²SCAN+SOC single point with band energies (8 atoms, 72 k-points, with a search for the band edges over many further k-points): 18 s on 16 vCPUs (AMD EPYC)."]}}